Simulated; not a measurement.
{"formula": "CdTe", "space_group": "P6_3mc", "property": "relaxed structure and formation energy", "method": {"name": "r²SCAN+rVV10", "program": "dft", "known_error": "On compounds with a large volume per atom in our tests, it missed measured formation enthalpies by 0.06 eV per atom and volumes by 1.7% on average. Its competing phases and elements may have used one too. Put on one zero, their energies agreed within 0.13 meV per atom in nine of ten, but about one magnetic run in fifty ended in another state."}, "notes": ["A learned potential took the relaxation's first steps, and DFT finished it. No distortion of lower symmetry was looked for, except any that an order of spins or orbitals brings, so the crystal may be unstable against one.", "The values with spin–orbit coupling rest on a further run, with no atom moved. All the others leave it out.", "The hull is built from a list of measured and predicted phases of these elements, in the same method. Most of those were relaxed by a learned potential and then loosely by DFT, which in a few left the potential's cell as it was.", "The formation energy is relative to hcp Cd and trigonal Te.", "The gap in r²SCAN+rVV10 is typically 20 to 30% too narrow, by our tests.", "With spin–orbit coupling a gap in r²SCAN+rVV10 is usually too narrow, so it needn't be nearer the real one than the gap without."], "values": {"formation_energy_eV_per_atom": -0.514, "energy_above_hull_meV_per_atom": 0, "cohesive_energy_eV_per_atom": 2.43, "band_gap_eV": 1.23, "gap_is_direct": true, "least_direct_gap_eV": 1.23, "density_g_per_cm3": 5.75, "volume_Å3_per_atom": 34.66, "magnetic_order": "none", "formation_energy_with_spin_orbit_eV_per_atom": -0.506, "band_gap_with_spin_orbit_eV": 0.97, "least_direct_gap_with_spin_orbit_eV": 0.97, "dimensions_of_bonding": 3, "is_polar": true, "nearest_neighbours_Å": {"Cd–Te": 2.82}, "neighbours": {"Cd": "4 Te (3 at 2.82 and 1 at 2.83 Å) [CdTe₄ tetrahedron]", "Te": "4 Cd (3 at 2.82 and 1 at 2.83 Å)"}, "lowest_mixture_of_other_formulas": [{"formula": "CdTe2", "space_group": "Pa-3", "share_of_atoms": 0.75, "formation_energy_eV_per_atom": -0.306, "structure_is_by_analogy": true}, {"formula": "Cd", "share_of_atoms": 0.25}], "energy_above_that_mixture_meV_per_atom": -285}, "measured": ["Measured on CdTe (P63mc): band gap 1.47 eV (film, UV-Vis absorption).", "Measured on CdTe (wurtzite, P63mc): band gap 1.53 eV (nanostructure, micro-photoluminescence).", "Measured on CdTe (ZnS type, F-43m): cohesive energy 99 kcal/mol (atomization enthalpy at 298 K, thermochemical cycle).", "Measured on CdTe (F-43m): cohesive energy 2.06 eV per atom (heats of formation).", "Measured on CdTe (F-43m): cohesive energy 2.08 eV per atom (four-coordinate structure).", "Measured: density 5.9 g/cm³ (wurtzite, 300 K).", "Measured on CdTe (F-43m): formation enthalpy -23.5 kcal/mol, or -0.51 eV/atom (298 K).", "Measured on CdTe (zincblende, F-43m): formation enthalpy -22.1 kcal/mol.", "Measured on CdTe (F-43m): formation enthalpy -24.3 kcal/mol (298 K).", "Measured on CdTe (hexagonal, P63mc): optical gap 1.41 eV (SILAR-grown polycrystalline film, 272 nm thick, grain size about 22 nm).", "Measured on CdTe (F-43m): volume 34.01 Å³/atom (diffraction)."], "structure": {"cell": {"a": 4.605, "c": 7.55}, "sites": [["Cd", "2b", "1/3", "2/3", 0], ["Te", "2b", "1/3", "2/3", 0.3742]], "relaxed_in": "r²SCAN+rVV10", "before_relaxation": {"source": "a calculated one from the Materials Project", "space_group": "P6_3mc", "cell": {"a": 4.633, "c": 7.602}, "sites": [["Cd", "2b", "1/3", "2/3", 0], ["Te", "2b", "1/3", "2/3", 0.3743]]}}, "notes_on_the_results": {"notes": ["Through its 4 Te, Cd shares corners with 12 Cd (Cd–Te–Cd 109 to 110°).", "Another structure of this formula, a measured one (COD 9008840) in space group F-43m, lies 3 meV per atom below the crystal, which counts as a tie, and has nearly the same volume.", "The relaxed crystal is itself among the listed phases, one from the Materials Project, and the Materials Project or the COD lists a sample in its space group.", "No moments survive from a start with parallel spins.", "The band gap is direct, at Γ."]}, "run_times": {"relaxation_and_ground_state": ["r²SCAN+rVV10 single point, 3 runs (4 atoms): from 7 s (75 k-points, spin-polarised) to 8 s (75 k-points) on 4 vCPUs (Intel Xeon), summing to 23 s.", "r²SCAN+rVV10 relaxation (4 atoms, 75 k-points, 5 steps): 10 s on 4 vCPUs (Intel Xeon).", "r²SCAN+rVV10 single point with band energies, 2 runs (4 atoms, 75 k-points): 3 s (bands at 3 k-points) and 6 s (bands at 60 k-points) on 4 vCPUs.", "r²SCAN+rVV10+SOC single point with band energies, 2 runs (4 atoms, 75 k-points): 9 s (with a search for the band edges over many further k-points) and 10 s (bands at 7 k-points) on 4 vCPUs.", "Together these used 4.1 vCPU-minutes."]}}